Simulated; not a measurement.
{"formula": "Na4NiSeO6", "space_group": "C2", "property": "refractive index and optical absorption", "method": {"name": "r²SCAN+U by independent particles, moved to HSE06's gap, without excitons, local fields, phonons or spin–orbit coupling", "program": "dft", "known_error": "We have no test on magnets, and in our tests on 54 other crystals with direct gaps over 1.2 eV, it missed the refractive index measured below the gap by 3% on average."}, "notes": ["In a magnet one shift for all transitions is crude, and those within an ion's own shell, which colour many such crystals, are missing.", "The onsets share the error of HSE06's gap. In our tests on 44 magnetic insulators of 3d metals, HSE06 missed the measured gap, mostly an edge of absorption, by 0.7 eV on average, and was usually too wide.", "The remaining notes are on the crystal's structure and ground state.", "In our tests on oxides of divalent Mn or Ni, the gap in r²SCAN with a U was mostly too narrow, by up to 1.8 eV.", "r²SCAN+U can choose the wrong magnetic order, or give one to a crystal that really has none."], "structure": {"cell": {"a": 5.313, "b": 9.171, "c": 5.564, "beta": 109.24}, "sites": [["Na", "2a", 0, 0, 0], ["Na", "2a", 0, 0.3196, 0], ["Na", "2a", 0, 0.6655, 0], ["Na", "2b", 0, 0.1608, 0.5], ["Ni", "2b", 0, 0.8281, 0.5], ["Se", "2b", 0, 0.4937, 0.5], ["O", "4c", 0.1956, 0.6427, 0.7013], ["O", "4c", 0.2149, 0.4841, 0.3029], ["O", "4c", 0.2261, 0.3567, 0.7024]], "relaxed_in": "r²SCAN+U (U = 2.4 eV on Ni)", "starting_structure": "a calculated one from the Open Quantum Materials Database"}, "values": {"refractive_index_at_long_wavelengths": 1.8, "electronic_permittivity": 3.24, "refractive_index_at_589_nm": 1.83, "refractive_index_at_589_nm_by_polarisation": {"perpendicular to the ab plane": 1.79, "nearly perpendicular to the ac plane": 1.85, "at 6° from a": 1.86}, "birefringence_at_long_wavelengths": 0.053, "birefringence_at_589_nm": 0.06, "abbe_number": 31, "onset_of_direct_absorption_at_1_per_μm_eV": 4.1, "onset_above_band_gap_eV": 0.77, "onset_of_direct_absorption_at_10_per_μm_eV": 4.84, "direct_absorption_at_589_nm_per_μm": 0, "efficiency_of_an_ideal_solar_cell_0.5_μm_thick_by_direct_absorption_percent": 0.3}, "ground_state": {"method": "r²SCAN+U", "program": "dft", "energy_above_hull_meV_per_atom": 30, "magnetic_order": "antiferromagnetic"}, "notes_on_the_results": {"notes": ["Every transition is moved up by 1.14 eV, which makes the least direct gap 3.33 eV, as in HSE06. That is also its band gap.", "The transition across r²SCAN+U's least direct gap is weak: its Kane energy 2|p|²/m is 0.03 eV, as a mean over polarisations. The first transition at that point whose mean Kane energy is 1 eV or more lies 1.17 eV higher.", "Direct absorption that is under 1 per μm, but can still matter in a thick piece, begins at the least direct gap of 3.33 eV.", "Some polarisation reaches 1 per μm at 4.05 eV, and at 4.35 eV all of them do, a spread of 0.30 eV. The first polarisation lies at 9° from a and the last perpendicular to the ab plane, 88° apart.", "Up to 10 eV, the mean ε₂, smoothed by 0.1 eV, has a peak of 3.2 at 6.0 eV."]}, "run_times": {"this_property": ["HSE06 single point with band energies (24 atoms, 32 k-points, bands at 5 k-points, spin-polarised): 1.9 min on 16 vCPUs (Intel Xeon).", "r²SCAN+U single point with independent-particle optics (24 atoms, 144 k-points, 36-point k-mesh for the optics, 177 bands, k·p interpolation between the k-points, spin-polarised): 2.2 min on 16 vCPUs (Intel Xeon).", "r²SCAN+U single point with independent-particle optics (24 atoms, 144 k-points, 1 k-point for the optics, 43 empty bands, spin-polarised): 2.4 min on 16 vCPUs (Intel Xeon).", "Together these used 1.7 vCPU-hours."]}}